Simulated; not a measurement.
{"material": "amorphous Si₅₄Al₄₆ oxynitride with 49% N", "family": "silicate glasses and oxynitrides", "design": {"base": "Al", "second": "Si", "second_percent": 54, "third": null, "third_percent": 0, "fourth": null, "fourth_percent": 0, "nitrogen": 49}, "nominal_atomic_percent": {"Al": 19.0, "N": 28.77, "O": 29.94, "Si": 22.3}, "method": "One cell of this glass, which learned potentials quenched from the melt and DFT then relaxed. One cell's values scatter about the glass's. Springs kept the hot anions from pairing. So fast a quench leaves more disorder than a real glass has, and the composition may really crystallise or unmix. VASP then calculated the cells in r²SCAN+rVV10 at one k-point, without spin. A cell counts as relaxed if no force is over 0.15 eV/Å. A learned potential proposes how the ions follow a strain or a field, and directions in which it slides are pinned. That can leave one cell's modulus a fifth too high. The moduli are Voigt's averages, an upper bound. Neighbours are counted within 1.32 times the cation's usual distance to its three nearest anions, and their means are over the cations. The mean bond length averages each kind of bond's median. The formation energy is from the elements' crystals and molecules, whose runs had their own cutoff and k-meshes, with no correction. The electrons' responses are plain r²SCAN's. The spectrum is of independent electrons on a finer mesh, with the empty bands raised by HSE06's shift. Tauc's line is fitted where α is 30,000 to 200,000 per cm, and no gap is given where it ends well below the cells' lowest transitions. The index is at 633 nm, from ε∞ in a finite field, with that spectrum's dispersion.", "check_against_measurements": {"summary": "Against measurements on dense films and bulk glasses of oxides and oxynitrides, this method's mean error, and its root-mean-square error in a change, were: density 1% low and 5% (45 cases); Young's modulus 18% low and 21% (29 cases); index 1% high and 3% (34 cases); dielectric constant κ 3% low and 37% (76 cases); Tauc gap 13% low and 23% (31 cases, and 1 with no value). Over amorphous materials of all sorts, they were 1% high and 2% for 50 bond lengths, and 1% high and 13% for 53 coordination numbers. No formation energy or thermal conductivity was compared.", "properties": {"density": {"bar": "met", "least_change_taken_as_resolved": "12%"}, "Young's modulus": {"bar": "missed, with an error in a change of 21% (23% among films), against a bar of 11% and 64% for predicting no change", "least_change_taken_as_resolved": "26%"}, "refractive index": {"bar": "missed, with an error in a change of 4.1% among films, against a bar of 3.5% and 19% for predicting no change", "least_change_taken_as_resolved": "7%"}, "dielectric constant κ": {"bar": "missed, with an error in a change of 37% (45% among films), against a bar of 15% and 90% for predicting no change", "least_change_taken_as_resolved": "57%"}, "Tauc gap": {"bar": "missed, with an error in a change of 23%, against a bar of 9% and 39% for predicting no change", "least_change_taken_as_resolved": "26%"}, "mean bond length": {"bar": "missed, with an error in a change of 2.7% among films, against a bar of 2% and 22% for predicting no change", "least_change_taken_as_resolved": "4%"}, "mean coordination number": {"bar": "missed, with an error in a change of 13% (15% among films), against a bar of 10% and 69% for predicting no change", "least_change_taken_as_resolved": "17%"}}}, "atoms_in_the_cell": {"Al": 20, "N": 30, "O": 31, "Si": 23}, "density_g_per_cm3": 3.015, "youngs_modulus_gpa": 171.317, "mean_coordination": 4.209, "mean_bond_length_angstrom": 1.774, "formation_energy_ev_per_atom": -2.079, "static_dielectric_constant": 8.82, "refractive_index": 1.85, "tauc_gap_ev": 5.026, "bulk_modulus_gpa": 130.733, "shear_modulus_gpa": 66.838, "electronic_dielectric_constant": 3.345, "hse06_gap_between_levels_at_gamma_ev": 3.974, "failures": [], "structure_from_the_learned_potential": {"cubic_cell_side_angstrom": 10.488, "positions_angstrom": {"Al": [[7.983, 4.257, 0.905], [0.169, 6.145, 2.488], [5.542, 7.532, 8.541], [1.79, 9.001, 5.339], [10.378, 6.397, 5.142], [9.312, 1.339, 10.083], [4.26, 0.198, 4.19], [1.587, 1.155, 5.636], [1.195, 0.784, 2.842], [9.638, 1.935, 4.229], [8.092, 4.355, 6.051], [2.708, 8.691, 8.341], [6.39, 8.292, 5.035], [3.924, 7.572, 4.038], [6.025, 2.509, 5.508], [0.247, 10.201, 7.916], [6.248, 8.33, 0.461], [9.655, 9.075, 4.155], [9.781, 2.481, 7.332], [6.173, 5.566, 3.474]], "N": [[0.491, 2.646, 2.948], [0.227, 3.742, 8.259], [0.395, 0.375, 4.457], [4.546, 2.474, 6.6], [8.961, 9.579, 7.755], [6.06, 5.969, 7.64], [9.522, 7.214, 3.402], [8.62, 1.78, 8.548], [0.955, 5.345, 3.928], [6.98, 0.959, 6.428], [6.775, 2.778, 1.223], [3.702, 4.999, 6.284], [5.492, 1.383, 9.158], [7.044, 3.497, 7.366], [3.009, 3.722, 2.868], [7.447, 5.434, 2.184], [5.241, 3.816, 9.347], [2.774, 2.91, 8.243], [9.318, 5.626, 6.536], [1.975, 2.936, 5.346], [6.34, 4.463, 5.043], [1.259, 8.919, 9.516], [8.605, 10.254, 0.067], [4.13, 2.558, 1.023], [1.519, 3.327, 0.378], [1.461, 10.112, 1.452], [0.649, 1.138, 9.532], [5.346, 1.805, 3.696], [7.573, 8.263, 1.651], [5.32, 6.915, 10.353]], "O": [[3.254, 7.979, 1.056], [9.328, 2.681, 0.748], [0.536, 6.234, 9.08], [3.045, 0.99, 3.057], [7.02, 0.252, 2.277], [3.114, 0.334, 9.805], [9.465, 9.999, 2.646], [1.237, 5.928, 6.692], [1.656, 9.394, 7.113], [9.275, 2.955, 5.677], [0.443, 1.189, 6.958], [2.842, 7.537, 5.513], [5.316, 9.835, 0.509], [6.452, 8.753, 6.733], [3.277, 7.066, 8.022], [7.031, 7.083, 3.971], [6.914, 8.554, 9.261], [8.072, 9.345, 5.034], [2.962, 10.477, 5.366], [10.007, 4.889, 1.431], [5.141, 6.841, 5.26], [8.035, 2.229, 3.612], [4.605, 6.469, 2.695], [4.439, 9.16, 8.556], [7.716, 4.811, 9.747], [9.279, 7.802, 9.89], [3.227, 5.357, 0.68], [0.234, 8.188, 5.306], [2.332, 8.423, 3.382], [0.817, 7.357, 1.189], [4.984, 9.082, 4.13]], "Si": [[4.678, 10.374, 9.661], [8.016, 6.98, 2.637], [0.353, 7.535, 10.001], [6.849, 1.796, 2.628], [1.612, 3.799, 3.899], [8.449, 9.086, 9.313], [3.103, 3.398, 6.518], [1.34, 2.827, 9.184], [5.551, 2.662, 0.093], [0.142, 3.38, 1.396], [4.475, 2.615, 8.313], [1.952, 8.541, 1.797], [5.384, 5.466, 6.159], [4.185, 6.623, 1.0], [7.686, 9.863, 6.585], [3.973, 2.318, 2.722], [0.038, 5.346, 7.743], [6.579, 4.645, 8.618], [8.217, 9.815, 1.658], [2.787, 6.36, 6.66], [1.602, 10.442, 10.307], [7.157, 1.854, 7.859], [2.968, 3.843, 1.119]]}}, "structure_relaxed_by_dft": {"cubic_cell_side_angstrom": 10.5, "positions_angstrom": {"Al": [[7.989, 4.267, 0.917], [0.163, 6.159, 2.498], [5.585, 7.56, 8.527], [1.808, 8.995, 5.35], [10.39, 6.414, 5.152], [9.324, 1.349, 10.096], [4.257, 0.196, 4.193], [1.576, 1.152, 5.647], [1.187, 0.789, 2.847], [9.643, 1.959, 4.236], [8.094, 4.362, 6.073], [2.723, 8.708, 8.351], [6.391, 8.295, 5.047], [3.932, 7.576, 4.038], [6.035, 2.502, 5.52], [0.253, 10.196, 7.93], [6.247, 8.348, 0.458], [9.657, 9.089, 4.166], [9.805, 2.475, 7.341], [6.177, 5.575, 3.495]], "N": [[0.488, 2.664, 2.951], [0.228, 3.75, 8.266], [0.363, 0.408, 4.463], [4.545, 2.48, 6.604], [8.977, 9.567, 7.762], [6.07, 5.973, 7.648], [9.528, 7.224, 3.409], [8.638, 1.768, 8.549], [0.958, 5.361, 3.938], [6.977, 0.948, 6.441], [6.787, 2.777, 1.22], [3.699, 5.001, 6.291], [5.515, 1.386, 9.152], [7.035, 3.494, 7.387], [3.008, 3.724, 2.874], [7.452, 5.436, 2.204], [5.236, 3.82, 9.359], [2.773, 2.896, 8.251], [9.324, 5.634, 6.546], [1.967, 2.938, 5.353], [6.35, 4.458, 5.06], [1.252, 8.94, 9.52], [8.621, 10.268, 0.066], [4.142, 2.564, 1.026], [1.521, 3.34, 0.383], [1.468, 10.128, 1.452], [0.654, 1.156, 9.553], [5.355, 1.807, 3.698], [7.573, 8.27, 1.651], [5.326, 6.935, 10.347]], "O": [[3.252, 7.984, 1.044], [9.342, 2.693, 0.744], [0.548, 6.244, 9.088], [3.045, 0.995, 3.062], [7.046, 0.256, 2.284], [3.123, 0.331, 9.806], [9.492, 9.978, 2.638], [1.23, 5.946, 6.691], [1.665, 9.398, 7.12], [9.273, 2.956, 5.701], [0.456, 1.183, 6.988], [2.849, 7.531, 5.507], [5.324, 9.857, 0.506], [6.465, 8.731, 6.759], [3.274, 7.081, 8.024], [7.039, 7.092, 3.983], [6.932, 8.575, 9.28], [8.072, 9.351, 5.046], [2.943, 10.482, 5.354], [10.016, 4.907, 1.438], [5.145, 6.835, 5.259], [8.046, 2.25, 3.611], [4.612, 6.484, 2.689], [4.458, 9.175, 8.557], [7.722, 4.802, 9.762], [9.295, 7.806, 9.915], [3.239, 5.363, 0.685], [0.243, 8.206, 5.302], [2.346, 8.435, 3.383], [0.824, 7.368, 1.189], [4.987, 9.094, 4.149]], "Si": [[4.695, 10.397, 9.661], [8.02, 6.99, 2.644], [0.361, 7.547, 10.011], [6.859, 1.802, 2.629], [1.61, 3.811, 3.907], [8.471, 9.095, 9.33], [3.098, 3.397, 6.526], [1.342, 2.841, 9.201], [5.56, 2.669, 0.092], [0.142, 3.397, 1.399], [4.478, 2.619, 8.317], [1.961, 8.557, 1.797], [5.386, 5.463, 6.171], [4.198, 6.634, 0.988], [7.693, 9.865, 6.603], [3.979, 2.323, 2.724], [0.039, 5.357, 7.748], [6.575, 4.651, 8.635], [8.233, 9.818, 1.659], [2.788, 6.364, 6.667], [1.606, 10.465, 10.317], [7.172, 1.851, 7.871], [2.974, 3.847, 1.123]]}}, "run_times": ["melt and quench on the learned potential PET-MAD-S 1.6 (with VASP's single points, to correct its pressure), 6 runs (97 to 104 atoms): 8,206 to 9,692 s each on 4 vCPUs (AMD EPYC).", "r²SCAN+rVV10 relaxation in VASP, 6 runs (97 to 104 atoms): 174 to 336 s each on 16 vCPUs (AMD EPYC, Intel Xeon).", "r²SCAN response to a field in VASP, 4 runs (97 to 104 atoms): 716 to 1,179 s each on 16 vCPUs (AMD EPYC).", "r²SCAN+rVV10 force constants in VASP, 4 runs (97 to 104 atoms): 607 to 1,622 s each on 16 vCPUs (AMD EPYC).", "r²SCAN+rVV10 elastic constants in VASP, 6 runs (97 to 104 atoms): 460 to 1,070 s each on 16 vCPUs (AMD EPYC, Intel Xeon).", "HSE06 levels in VASP, 4 runs (97 to 104 atoms): 107 to 143 s each on 16 vCPUs (AMD EPYC, Intel Xeon).", "r²SCAN optical spectrum in VASP, 4 runs (97 to 104 atoms): 403 to 998 s each on 16 vCPUs (AMD EPYC)."]}